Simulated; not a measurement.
{"formula": "La3SbO4Cl4", "space_group": "Pmm2", "property": "phonon spectrum", "method": {"name": "harmonic phonons by finite displacements in r²SCAN", "program": "The DFT code for the forces and phonopy 4.13 for the interpolation, with our own scripts for the force constants and sums", "known_error": "In our tests of r²SCAN on insulators without moments, the highest optical frequency at Γ, without any longitudinal shift, was typically 1.3% from the measured one (91 crystals) and the entropy at 298 K 1.2% (62), with nine in ten within about 6 and 4%, but one soft polar mode was 30% too low."}, "notes": ["The force constants are from frozen waves at 8 distinct wavevectors, on a superlattice that is at least 8 Å across.", "The LO–TO splitting is from Born charges and ε∞ found by perturbation theory with r²SCAN.", "The optical frequencies at Γ are without the shift of the longitudinal modes.", "On a superlattice under 10 Å across the displacements may be off by 5% or more, since it has few of the long waves on which they rest.", "The sums over the modes are given whether or not the crystal survives to each temperature, and leave out anharmonicity and thermal expansion.", "An instability between the calculated wavevectors could be missed, as could a weak one to a uniform strain.", "The Debye temperature is that of a Debye spectrum with the same mean frequency, and can lie far from the usual one, which rests on the sound waves.", "The dispersion's lines are in the reciprocal axes of the conventional cell, and run from Γ up to the wave that doubles the primitive cell. A point with * is interpolated, which is least sure for the lowest branches, and can make a real mode imaginary. At ζ = 0 the longitudinal modes have their shift for that direction. On a superlattice under 10 Å across, a low mode with * can be off by half or more, as one was in our test of HfVGe.", "Wavevectors q are in the reciprocal axes of the conventional cell.", "The values leave out spin–orbit coupling.", "The remaining notes are on the crystal's structure and ground state.", "The gap in r²SCAN is typically 20 to 30% too narrow, by our tests."], "structure": {"cell": {"a": 4.031, "b": 8.031, "c": 7.186}, "sites": [["La", "1a", 0, 0, 0], ["La", "2h", 0.5, 0.2495, 0.367], ["Sb", "1b", 0, 0.5, 0.0484], ["O", "1c", 0.5, 0, 0.1859], ["O", "1d", 0.5, 0.5, 0.1774], ["O", "2g", 0, 0.2693, 0.1845], ["Cl", "1a", 0, 0, 0.5315], ["Cl", "1b", 0, 0.5, 0.5397], ["Cl", "2h", 0.5, 0.2281, 0.8099]], "relaxed_in": "r²SCAN", "starting_structure": "a calculated one, made by putting other elements into a structure from the Materials Project or the Crystallography Open Database and relaxing it with the learned potential PET-OMat"}, "values": {"has_imaginary_modes": false, "highest_frequency_cm-1": 561, "optical_frequencies_at_gamma_cm-1": [42, 92, 104, 105, 107, 109, 125, 128, 134, 142, 142, 147, 157, 164, 169, 180, 182, 187, 194, 207, 216, 245, 302, 328, 333, 340, 371, 396, 437, 441, 443, 473, 518], "highest_longitudinal_frequency_at_gamma_cm-1": 561, "frequencies_at_zone_boundary_cm-1": {"q = (0, 0, 1/2)": [31, 40, 57, 60, 81, 92, 95, 98, 108, 122, 132, 137, 140, 141, 144, 150, 173, 187, 188, 190, 193, 204, 208, 226, 246, 304, 328, 333, 341, 373, 396, 437, 441, 461, 467, 560], "q = (0, 1/2, 1/2)": [37, 53, 54, 76, 85, 86, 87, 100, 113, 129, 131, 138, 140, 142, 152, 156, 158, 175, 180, 186, 197, 202, 207, 208, 252, 315, 320, 335, 406, 406, 413, 413, 438, 458, 469, 530], "q = (0, 1/2, 0)": [38, 47, 57, 63, 80, 84, 97, 109, 124, 126, 132, 134, 140, 140, 153, 167, 170, 173, 180, 183, 187, 192, 203, 208, 252, 315, 320, 339, 401, 405, 406, 438, 451, 452, 502, 517], "q = (1/2, 0, 1/2)": [80, 93, 95, 102, 115, 117, 121, 122, 124, 133, 136, 141, 143, 148, 160, 170, 178, 181, 189, 191, 200, 202, 204, 206, 245, 277, 292, 306, 347, 372, 390, 397, 436, 470, 525, 530], "q = (1/2, 1/2, 1/2)": [86, 94, 98, 105, 115, 122, 124, 125, 129, 129, 133, 137, 145, 151, 168, 171, 174, 180, 185, 190, 192, 196, 201, 208, 284, 298, 300, 305, 329, 338, 343, 386, 476, 494, 514, 524], "q = (1/2, 1/2, 0)": [90, 90, 102, 108, 111, 114, 122, 127, 128, 129, 135, 137, 144, 153, 166, 170, 175, 181, 189, 191, 191, 191, 200, 206, 285, 298, 300, 305, 329, 338, 341, 386, 480, 499, 519, 529], "q = (1/2, 0, 0)": [92, 93, 94, 102, 115, 118, 122, 128, 130, 131, 138, 139, 141, 150, 166, 166, 171, 180, 188, 189, 194, 200, 204, 206, 246, 277, 292, 306, 346, 372, 389, 397, 441, 474, 530, 535]}, "dispersion_cm-1": {"(ζ, 0, 0)": {"ζ = 0": [0, 0, 0, 72, 92, 105, 107, 107, 109, 125, 128, 142, 142, 146, 157, 157, 164, 169, 180, 182, 187, 194, 207, 216, 302, 326, 328, 340, 371, 396, 430, 437, 443, 465, 473, 518], "ζ = 1/4*": [48, 63, 93, 95, 98, 106, 115, 119, 128, 135, 136, 138, 144, 155, 157, 163, 166, 176, 180, 189, 193, 193, 201, 205, 272, 303, 324, 328, 348, 350, 421, 431, 435, 473, 509, 525], "ζ = 1/2": [92, 93, 94, 102, 115, 118, 122, 128, 130, 131, 138, 139, 141, 150, 166, 166, 171, 180, 188, 189, 194, 200, 204, 206, 246, 277, 292, 306, 346, 372, 389, 397, 441, 474, 530, 535]}, "(0, ζ, 0)": {"ζ = 0": [0, 0, 0, 42, 93, 104, 105, 107, 109, 128, 128, 135, 142, 147, 157, 158, 164, 170, 180, 182, 187, 203, 207, 216, 245, 328, 333, 333, 371, 396, 434, 441, 443, 452, 501, 518], "ζ = 1/4*": [25, 31, 46, 50, 77, 95, 109, 109, 117, 126, 129, 134, 141, 151, 151, 159, 168, 172, 180, 185, 187, 196, 206, 212, 248, 319, 327, 338, 381, 401, 423, 439, 448, 452, 501, 517], "ζ = 1/2": [38, 47, 57, 63, 80, 84, 97, 109, 124, 126, 132, 134, 140, 140, 153, 167, 170, 173, 180, 183, 187, 192, 203, 208, 252, 315, 320, 339, 401, 405, 406, 438, 451, 452, 502, 517]}, "(0, 0, ζ)": {"ζ = 0": [0, 0, 0, 42, 92, 104, 106, 107, 109, 125, 135, 142, 142, 144, 147, 164, 169, 180, 182, 187, 194, 206, 208, 217, 245, 302, 328, 333, 340, 371, 396, 437, 441, 464, 473, 561], "ζ = 1/4*": [25, 27, 40, 47, 87, 99, 101, 102, 107, 125, 136, 138, 140, 142, 146, 158, 172, 183, 185, 187, 194, 205, 208, 222, 246, 303, 328, 333, 340, 372, 396, 437, 441, 463, 470, 560], "ζ = 1/2": [31, 40, 57, 60, 81, 92, 95, 98, 108, 122, 132, 137, 140, 141, 144, 150, 173, 187, 188, 190, 193, 204, 208, 226, 246, 304, 328, 333, 341, 373, 396, 437, 441, 461, 467, 560]}}, "density_of_states": {"bin_width_cm-1": 40, "percent_of_modes": [1, 5, 14, 21, 20, 6, 3, 5, 6, 4, 4, 5, 3, 3]}, "mean_frequency_cm-1": 224, "mean_frequency_by_element_cm-1": {"La": 132, "Sb": 147, "O": 376, "Cl": 160}, "debye_temperature_of_the_mean_frequency_K": 430, "widest_gap_cm-1": 19, "branch_groups": [{"branches": 24, "range_cm-1": [0, 226], "kinetic_energy_percent": {"Cl": 49, "La": 36, "Sb": 12}}, {"branches": 12, "range_cm-1": [245, 561], "kinetic_energy_percent": {"O": 94}}], "zero_point_energy_meV_per_atom": 41.7, "vibrational_free_energy_meV_per_atom": {"50 K": 41, "100 K": 38, "200 K": 23, "298 K": -2, "600 K": -121, "1000 K": -336}, "vibrational_entropy_J_per_K_mol_atoms": {"50 K": 2.6, "100 K": 9.0, "200 K": 20.5, "298 K": 28.9, "600 K": 45.2, "1000 K": 57.7}, "isochoric_heat_capacity_J_per_K_mol_atoms": {"50 K": 5.6, "100 K": 13.0, "200 K": 19.7, "298 K": 22.2, "600 K": 24.2, "1000 K": 24.7}, "isochoric_specific_heat_at_298_K_J_per_g_K": 0.357, "mean_on_site_force_constant_N_per_m": {"La": 177, "Sb": 211, "O": 143, "Cl": 58}, "rms_displacement_along_one_axis_at_298_K_Å": {"La": 0.08, "Sb": 0.091, "O": 0.088, "Cl": 0.106}, "rms_displacement_along_one_axis_at_0_K_Å": {"La": 0.034, "Sb": 0.037, "O": 0.057, "Cl": 0.057}, "rms_displacement_by_axis_at_298_K_Å": {"La": {"a": 0.071, "b": 0.074, "c": 0.092}, "Sb": {"a": 0.112, "b": 0.072, "c": 0.085}, "O": {"a": 0.08, "b": 0.081, "c": 0.1}, "Cl": {"a": 0.107, "b": 0.105, "c": 0.106}}}, "ground_state": {"method": "r²SCAN", "program": "dft", "energy_above_hull_meV_per_atom": 0, "magnetic_order": "none"}, "notes_on_the_results": {"notes": ["The zone's boundary is listed only where a wave doubles the cell. The softest mode there has 76% of its kinetic energy on Sb and 20% on La, and moves the atoms mostly along a. Sb moves furthest.", "The remaining notes are on the crystal's structure and ground state.", "An estimate puts this formula's other structure higher. It rests on a stored DFT result in the DFT code's r²SCAN+D3, shifted by a fit to the scale of the DFT code's r²SCAN. Only the shift depends on a structure that a learned potential relaxed."]}, "run_times": {"this_property": ["r²SCAN single point, 25 runs (12 atoms, 64 k-points): 31 to 42 s each on 4 vCPUs (Intel Xeon), summing to 15 min.", "r²SCAN single point, 78 runs (24 atoms, 32 k-points): 7 to 44 s each on 16 vCPUs, summing to 25 min.", "r²SCAN DFPT permittivity and Born charges with their ground state (12 atoms, 54 k-points, further k-points of its own for the field's response): 15 s on 16 vCPUs (Intel Xeon).", "phonopy, phonon spectrum and thermal properties from given force constants (12 atoms): 2 s on 4 vCPUs (AMD EPYC).", "phonopy, phonon density of states from given force constants (12 atoms): 1 s on 4 vCPUs (AMD EPYC).", "phonopy, phonon dispersion from given force constants (12 atoms): 1 s on 4 vCPUs (AMD EPYC).", "Together these used 7.7 vCPU-hours."]}}